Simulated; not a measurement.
{"formula": "SrLaNi8B2", "space_group": "P6/mmm", "property": "orbital make-up of the electronic states", "method": {"name": "r²SCAN, with Löwdin's projections of the states", "program": "our DFT code", "known_error": "In our tests on 61 crystals, our DFT code and VASP agreed within 0.05 eV on a centre and 1 point on a share nine times in ten, but another choice of orbitals often changes a share by 10 to 60% of itself, and typically moves a centre by 0.1 eV, or by 0.3 for an early metal's d and 0.7 for a metal's p."}, "notes": ["Our DFT code projects the states on free atoms' orbitals, made orthogonal by Löwdin's method, and our own script averages over energy, so counts and shares are approximate.", "A shell's centre is the mean energy of the middle 80% of its filled states, over all its element's atoms, and its marks are the means around their 10% and 90% points. Its count includes its share of the bonds, so a formally empty shell has one too.", "Energies are from the Fermi level, and states are counted down to −12 eV, or −17 for La 5d and B 2p. A shell may have gaps between its marks, so its centre is a mean and needn't be a level. Weight in a distant band can pull a mark far out, and the centre too.", "Densities of states are of both spins, and are converged to about 5%, except beside narrow peaks and in dips. Those at the Fermi level are averaged over about 0.1 eV, so beside a steep edge they take in its tail.", "The rest of the states lies in shells that aren't named, such as most elements' outer s, or in no orbital, as between the atoms. Most metals' empty p shells aren't projected on, so their neighbours' counts and shares take in part of that weight.", "The empty d shell of Sr is projected on for the shares, and not for the counts.", "The d shells of Sr and La are wide enough to take in part of the neighbours' states, so their weight in the filled states and at the Fermi level can be too high.", "The f shell of La is empty in the free atom, so its count is mixed in from other states, and its weight in the filled states and at the Fermi level depends much on the projection."], "structure": {"cell": {"a": 5.087, "c": 6.849}, "sites": [["Sr", "1a", 0, 0, 0], ["La", "1b", 0, 0, 0.5], ["Ni", "2d", "1/3", "2/3", 0.5], ["Ni", "6i", 0.5, 0, 0.2039], ["B", "2c", "1/3", "2/3", 0]], "relaxed_in": "r²SCAN", "starting_structure": "a calculated one, made by putting other elements into a structure from the Materials Project or the Crystallography Open Database and relaxing it with the learned potential PET-OMat"}, "values": {"filled_shells": {"La 5d": {"electrons_per_atom": 2.5, "centre_eV": -2.59, "lower_mark_eV": -4.6, "upper_mark_eV": -0.7}, "La 4f": {"electrons_per_atom": 0.3, "centre_eV": -1.64, "lower_mark_eV": -3.1, "upper_mark_eV": -0.5}, "Ni 3d": {"electrons_per_atom": 8.9, "centre_eV": -1.94, "lower_mark_eV": -3.6, "upper_mark_eV": -0.6}, "B 2p": {"electrons_per_atom": 2.8, "centre_eV": -4.2, "lower_mark_eV": -6.2, "upper_mark_eV": -1.5}}, "states_at_the_fermi_level_per_eV_per_atom": 0.31, "mean_states_per_eV_per_atom_in_ranges_from_the_fermi_level": {"−1.5 to 0 eV": 1.62, "−0.3 to 0 eV": 0.34, "0 to 0.3 eV": 0.33, "0 to 1.5 eV": 0.43}, "shares_at_the_fermi_level_percent": {"Ni 3d": 65, "B 2p": 9, "La 5d": 5, "Sr 4d": 3, "La 4f": 1, "the rest": 17}, "states_at_the_fermi_level_per_eV_per_atom_of_its_element": {"Sr 4d": 0.12, "La 5d": 0.19, "La 4f": 0.035, "Ni 3d": 0.3, "B 2p": 0.17}}, "ground_state": {"method": "r²SCAN", "program": "our DFT code", "energy_above_hull_meV_per_atom": 1, "magnetic_order": "none"}, "notes_on_the_results": {"notes": ["Within 1.5 eV of the Fermi level the density of states, per eV and atom and averaged over about 0.1 eV, is highest (2.97) at −1.40 eV. It stays above half of that from −2.98 to −1.12 eV, which reaches beyond those 1.5 eV. Within 1.5 eV of the Fermi level it is lowest (0.28) at −0.10 eV."]}, "run_times": {"this_property": ["Our DFT code, r²SCAN single point with density of states, 2 runs (12 atoms, 320 k-points, 2,250-point k-mesh for the density of states): 18 to 19 s each on 16 vCPUs (AMD EPYC).", "Of these, the runs added for the analysis of the shells (methods run: r²SCAN) used 5.1 vCPU-minutes.", "Of these, the runs added for the analysis of the Fermi level (methods run: r²SCAN) used 4.8 vCPU-minutes.", "A calculation may also rest on runs that weren't added for it."]}}